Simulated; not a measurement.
{"formula": "Ho2CoGe2", "space_group": "C2/m", "property": "magnetic ground state among collinear orders", "method": {"name": "r²SCAN", "program": "our DFT code", "known_error": "On metals of V to Ni other than oxides and halides in our tests, it told rightly whether a magnet has a net moment or is an antiferromagnet in 82 of 96, made strong magnets' net moments 14% too large on average, and gave moments to 13 of 22 that have no magnetic order. Its competing phases and elements may have used one too. Put on one zero, their energies agreed within 0.13 meV per atom in nine of ten, but about one magnetic run in fifty ended in another state."}, "notes": ["The moments are spins alone, and a site's is that within a sphere whose radius is about 0.4 of its atom's shortest bond.", "A label such as Ho2 counts that element's sites, in the structure's order.", "Ho is calculated as trivalent, with its 4f electrons held in the core, so their moment and levels are left out. Its PAW file is pslibrary's, regenerated with an added f projector that was set by agreement with VASP.", "r²SCAN puts the magnetic metals Cr, Fe and Co too low in energy beside many of their compounds, so one that has been made can seem unstable, most of all where that element is among its competing phases.", "r²SCAN can give a metal moments that are too large, or that the real one lacks, and can choose the wrong order."], "caution": "Some of these results are doubtful; see the notes after them.", "values": {"magnetic_order_without_4f_moments": "antiferromagnetic", "kind_of_order_is_decided_in_this_method": false, "net_moment_without_4f_moments_μB_per_formula_unit": 0.0, "site_moments_without_4f_moments_μB": {"Ho2": [0.05, -0.05], "Co": [1.19, -1.19]}, "list_of_orders": [{"order": "parallel spins", "energy_meV_per_magnetic_atom": 0}, {"order": "the ground state's order (spins opposed in none of the Co–Co pairs at 3.21 Å, all at 4.97 Å and none at 6.67 Å)", "energy_meV_per_magnetic_atom": 1.9}, {"order": "spins opposed in none of the Co–Co pairs at 3.21 Å, none at 4.97 Å and all at 6.67 Å", "energy_meV_per_magnetic_atom": 6.6}, {"order": "spins opposed in none of the Co–Co pairs at 3.21 Å, all at 4.97 Å and all at 6.67 Å", "energy_meV_per_magnetic_atom": 9.6}, {"order": "spins opposed in all of the Co–Co pairs at 3.21 Å, all at 4.97 Å and none at 6.67 Å", "energy_meV_per_magnetic_atom": 44}]}, "structure": {"cell": {"a": 10.379, "b": 4.201, "c": 10.105, "beta": 118.6}, "sites": [["Ho", "4i", 0.0059, 0, 0.3329], ["Ho", "4i", 0.1849, 0, 0.1067], ["Co", "4i", 0.2726, 0, 0.6313], ["Ge", "4i", 0.3472, 0, 0.4306], ["Ge", "4i", 0.4867, 0, 0.1262]], "relaxed_in": "r²SCAN", "starting_structure": "a calculated one from the Materials Project"}, "ground_state": {"method": "r²SCAN", "program": "our DFT code", "energy_above_hull_meV_per_atom": 7}, "notes_on_the_results": {"notes": ["By their coarse meshes of k-points, the list's energies can be several meV off.", "The magnetic order is undecided, since the lowest states are too close to rank with confidence. One of them has a net moment of 0.5 μB per formula unit, and the values are for another. Spins are parallel out to 4.20 Å, and opposed in all of the Co–Co pairs at 4.97 Å and in all at 5.60 Å.", "This is the lowest state found from 14 collinear starts. The list's distances and energies, per Co, are from rougher runs with fewer k-points, on the structure relaxed from parallel spins. With the two compared states relaxed and with the full k-points, this state lies 1.5 meV per Co below parallel spins. The list leaves out further states, from +12.0 up."]}}